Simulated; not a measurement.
{"formula": "NaPd6InO8", "space_group": "Pm-3", "property": "plasma frequency and Fermi velocity", "method": {"name": "r²SCAN", "program": "The DFT code and BoltzTraP2 26.3.1", "known_error": "In our tests on 28 metals, its plasma frequencies missed the measured ones by 13% in the median and were mostly too high, most of all in the magnets Fe and FeSn, at 1.7 and 2.6 times the measured."}, "notes": ["BoltzTraP2 interpolated the bands from 425 irreducible k-points. The sums over the Fermi surface are at 300 K, without spin–orbit coupling. The plasma frequency is Drude's, unscreened. All electrons are taken to have one mean free path λ, which isn't calculated. Correlations that make electrons heavier are left out."], "caution": "Some of these results are doubtful; see the notes after them.", "values": {"plasma_frequency_eV": 1.1, "rms_fermi_velocity_1e5_m_per_s": 1.81, "resistivity_times_mean_free_path_1e-16_ohm_m2": 80.0}, "structure": {"cell": {"a": 5.739}, "sites": [["Na", "1a", 0, 0, 0], ["Pd", "6f", 0.249, 0, 0.5], ["In", "1b", 0.5, 0.5, 0.5], ["O", "8i", 0.2635, 0.2635, 0.2635]], "relaxed_in": "r²SCAN", "starting_structure": "a calculated one, made by putting other elements into a structure from the Materials Project or the Crystallography Open Database and relaxing it with the learned potential PET-OMat"}, "ground_state": {"method": "r²SCAN", "program": "dft", "energy_above_hull_meV_per_atom": 17, "magnetic_order": "none"}, "notes_on_the_results": {"notes": ["On their own k-mesh, these sums have 0.17 states per eV and atom at the Fermi level.", "In this method it has few carriers, whose number rests on a slight overlap of the bands, so these figures are only rough.", "The remaining notes are on the crystal's structure and ground state.", "The ground state's bands, in r²SCAN, touch or overlap only slightly, and that functional can close a real gap."]}, "run_times": {"this_property": ["r²SCAN single point with band energies (16 atoms, 250 k-points, bands at 35 k-points): 10 s on 4 vCPUs (AMD EPYC).", "r²SCAN single point with band energies, 6 runs (16 atoms, 250 k-points): from 15 s (bands at 69 k-points) to 48 s (bands at 320 k-points) on 16 vCPUs (Intel Xeon), summing to 2.2 min.", "BoltzTraP2, band interpolation and Boltzmann transport, 4 runs (16 atoms, 4 bands): from 2 s (35 irreducible k-points) to 5 s (425 irreducible k-points) on 4 vCPUs (Intel Xeon), summing to 13 s.", "Together these used 37 vCPU-minutes."]}}